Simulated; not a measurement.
{"step": "AlH3Br* → AlH3* + Br*", "face": "Al₃Ta(110)", "about": "Part of a network of reactions for the thermal atomic layer deposition of Al3Ta on itself. The slab was cut from the crystal at rev-vdW-DF2's lattice (a = 3.846, c = 8.550 Å), and is 8.1 Å thick, with its lowest 57% of atoms held and Al outermost. In rev-vdW-DF2 it had the lowest surface energy of 23 endings of 9 low-index faces that aren't polar, each in its smallest cell, at chemical potentials midway between those of the film's equilibria with its two neighbouring solids. In rev-vdW-DF2's tests of this slab with Cl, CO and an adatom, a finer k-mesh than the energies' moved an energy of adsorption by up to 0.01 eV (0.7%), a wider cell (where the site was the same) by 0.01 eV (0.6%), and more held layers by 0.04 eV (2.3%), where the percentages are of those energies' mean size.", "method": "Plane-wave PAW DFT in our DFT code. rev-vdW-DF2 made the structures and vibrations, from starts that learned potentials proposed, and r²SCAN+rVV10, optB88-vdW and RPBE are single points on those structures. optB88-vdW is close kin to rev-vdW-DF2, so their agreement shows little, and RPBE has no dispersion, so it binds large fragments too weakly. A star marks what is adsorbed. Each fragment is alone in its cell on a clean face, where a film that grows is crowded and rough. Energies are electronic, with no zero-point energy unless they say so. The slab is Al66Ta18, with its lowest 48 atoms held, in a cell of 1.40 nm² by 25 Å, with a dipole correction. Its k-mesh is 2×2 shifted for structures and 3×3 for energies, which are extrapolated from a Gaussian smearing of 0.2 eV. Each energy had a search for lower electronic states. rev-vdW-DF2's also tested for a magnet, and the other methods have spin only where it found one. Wavenumbers are with the slab held still, so by the reduced mass the stretch of a bond to one of its atoms is too low, by up to about half where that atom is much the lighter. Reactants and products are each at their lowest found, and apart, from runs that aren't among those timed here. Atoms count as bonded within 1.22 times the sum of their covalent radii plus 0.1 Å, and hollows of different stacking aren't told apart.", "search": "The learned potential PET-MAD began 18 scans and 40 guesses with the bonds half made, and refined the lowest, which it also tried at 24 other places. Another learned potential climbed from 32 copies of the lowest tops. DFT tried 3 of the lowest paths, and a lower one may exist. Moves between sites and conformers are taken to be faster than the step. One calculator jumped between all these structures, which is the likely cause of any warning on its trajectory's energy.", "known_errors": ["Against 15 barriers of small molecules on Ru, Rh, Ir and NiAl, derived from measurements (three are those of functionals that match molecular beams, one of them RPBE), the mean absolute error was 0.41 eV (46% of the mean size) in rev-vdW-DF2, 0.50 (55%) in r²SCAN+rVV10, 0.35 (39%) in optB88-vdW and 0.16 (18%) in RPBE. On average rev-vdW-DF2 put the 7 from the gas 0.56 eV (77%) too low, the 5 splittings on the surface 0.29 eV (31%) too low and the 3 recombinations 0.28 eV (22%) too high. In rev-vdW-DF2, 29 differences between them of over 0.2 eV (0.87 on average) were 58% off, and 86% had the right sign. So rev-vdW-DF2 missed our pass mark (0.2 eV and 25%, with differences under 50% off and 85% right in sign). RPBE met it. Trends between faces are barely tested. No measured case had a halogen, a precursor or a large ligand, or was on Mo or a silicide.", "In all 26 whole reactions that were checked against tabulated enthalpies (of metal halides, carbonyls and RuO₄), all four methods put the way from the gaseous precursor to the film too far uphill, by a mean 1.6 to 1.9 eV a molecule (47% to 57% of the mean size). Their spread doesn't show this error, and how it's shared among the steps is unknown.", "A random 162 steps were searched again on PET-MAD alone, about three times as hard and from another seed. In rev-vdW-DF2 its top was over 0.1 eV lower (about 14% of a typical barrier) in 24, and that much higher in 11. Only 10 of the lower ones were converged saddles that lead to the products, and those were at most 0.5 eV lower.", "As a test of the program alone, VASP made r²SCAN+rVV10 single points on the same structures for 1099 steps of smaller fragments without spin. Its barriers differed from our DFT code's by a mean 0.004 eV (0.6% of their mean size), and by at most 0.03."], "outcome": "The top is a saddle that was converged on DFT's forces, with a negative curvature along its mode. DFT relaxations from its two sides gave the structures before and after it. Those could stop at 0.05 eV/Å, so either may be a shelf and no true minimum.", "top_above_the_reactants_eV": {"rev-vdW-DF2": 0.12, "r²SCAN+rVV10": 0.16, "optB88-vdW": 0.11, "RPBE": 0.13, "range": "0.05 eV, 38% of their mean size (0.05 eV without RPBE)"}, "reaction_energy_eV": {"rev-vdW-DF2": -0.08, "r²SCAN+rVV10": -0.05, "optB88-vdW": -0.11, "RPBE": -0.13, "range": "0.08 eV, of values near zero (0.06 eV without RPBE)", "signs": "agree"}, "rates": {"about": "By transition-state theory, at kT/h over the highest in free energy of the top and the two sides, with no tunnelling, diffusion or count of equivalent paths. Where two fragments meet, a constant is per site, and is to be multiplied by both coverages. The adsorbate's atoms vibrate harmonically on a rigid slab, with imaginary modes and those under 50 cm⁻¹ raised to that, which understates the entropy of what is loosely bound.", "°C": [200, 300, 400], "forward": {"rev-vdW-DF2_zero_point_change_to_the_top_eV": -0.02, "rev-vdW-DF2_prefactor_over_the_top_at_300_°C_per_s": "7.7e+12", "log10_rate_constant_per_s": {"rev-vdW-DF2": [11.7, 11.9, 12.1], "r²SCAN+rVV10": [11.3, 11.6, 11.9], "optB88-vdW": [11.8, 12.0, 12.2], "RPBE": [11.6, 11.9, 12.1], "range": [0.5, 0.4, 0.3], "range_without_RPBE": [0.5, 0.4, 0.3]}}, "backward": {"rev-vdW-DF2_zero_point_change_to_the_top_eV": -0.03, "rev-vdW-DF2_prefactor_over_the_top_at_300_°C_per_s": "3.1e+12", "log10_rate_constant_per_s": {"rev-vdW-DF2": [10.7, 11.0, 11.2], "r²SCAN+rVV10": [10.6, 11.0, 11.2], "optB88-vdW": [10.4, 10.8, 11.1], "RPBE": [10.1, 10.5, 10.8], "range": [0.6, 0.5, 0.4], "range_without_RPBE": [0.3, 0.2, 0.1]}}}, "in_rev-vdW-DF2": {"apart": {"AlH3Br*": "Al to 4 Al and 1 Ta; Br to 1 Al; H to 1 Al (×3)", "AlH3*": "Al to 2 Al and 1 Ta; H to 1 Al (×2)", "Br*": "Br to 2 Al"}, "along_the_path": {"before": {"eV_against_the_top_on_the_structures_mesh": -0.12, "parting_Al1–Br2_Å": 2.5, "bonded": "Al to 4 Al and 1 Ta; Br to 1 Al; H to 1 Al (×3)"}, "top": {"eV_against_the_top_on_the_structures_mesh": 0.0, "parting_Al1–Br2_Å": 2.71, "bonded": "Al to 4 Al and 1 Ta; Br to 1 Al; H to 1 Al (×2)"}, "after": {"eV_against_the_top_on_the_structures_mesh": -0.24, "parting_Al1–Br2_Å": 3.68, "bonded": "Al to 2 Al and 1 Ta; Br to 2 Al; H to 1 Al (×2)"}}, "at_the_top": {"bonds_to_the_slab_Å": {"Al1–Al(s)": [2.69, 2.73, 2.95, 3.09], "Al1–Ta(s)": [2.78], "Br2–Al(s)": [2.5], "H3–Al(s)": [1.79], "H5–Al(s)": [1.72]}, "own_bonds_Å": {"Al1–Br2": 2.71, "Al1–H3": 1.8, "Al1–H4": 1.65, "Al1–H5": 1.83}, "bader_charge_e": -1.4, "bader_charges_e": {"Al1": 1.75, "Br2": -0.79, "H3": -0.82, "H4": -0.71, "H5": -0.82}, "work_function_eV": {"clean": 4.01, "with_it": 4.46}, "d_band_centre_of_the_bonded_atoms_when_clean_eV": 0.47, "largest_move_of_a_slab_atom_Å": 0.15, "wavenumbers_cm-1": "167i 46 75 133 202 262 289 529 656 753 983 1095 1200 1368 1599", "structure_Å": "Al1 0.00 0.00 1.45; Br2 1.82 -1.70 2.50; H3 1.23 1.27 1.80; H4 -1.10 -1.01 2.14; H5 -1.09 1.45 1.72; Ta(s) 0.13 -0.23 -1.32; Al(s) 1.52 -2.33 0.10; Al(s) -1.30 1.92 0.08; Al(s) -1.24 -2.27 0.04; Al(s) 1.52 1.84 0.13"}}, "run_times": ["a search for a fragment's poses with the learned potential PET-MAD (89 atoms): 258 s on 16 vCPUs (AMD EPYC).", "a search for a step's saddles with the learned potential PET-MAD (89 atoms): 431 s on 16 vCPUs (AMD EPYC).", "rev-vdW-DF2 search for a saddle and its ends in our DFT code, with the learned potential PET-MAD choosing the steps, 2 runs (89 atoms): 280 to 597 s each on 16 vCPUs (AMD EPYC).", "rev-vdW-DF2 relaxation of a slab in our DFT code (84 atoms): 35 s on 16 vCPUs (AMD EPYC).", "rev-vdW-DF2 single point on a slab in our DFT code, with a search for lower electronic states, 3 runs (84 to 89 atoms): 18 to 240 s each on 16 vCPUs (AMD EPYC).", "r²SCAN+rVV10 single point on a slab in our DFT code, with a search for lower electronic states, 2 runs (84 to 89 atoms): 105 to 126 s each on 16 vCPUs (AMD EPYC).", "optB88-vdW single point on a slab in our DFT code, with a search for lower electronic states, 2 runs (84 to 89 atoms): 29 to 41 s each on 16 vCPUs (AMD EPYC).", "RPBE single point on a slab in our DFT code, with a search for lower electronic states, 2 runs (84 to 89 atoms): 28 to 32 s each on 16 vCPUs (AMD EPYC).", "searches for saddles and their ends with a learned potential, and not DFT (89 atoms): 7 s on one shared H100.", "rev-vdW-DF2 force constants of an adsorbate by finite differences in our DFT code (89 atoms): 584 s on 16 vCPUs (Intel Xeon)."]}